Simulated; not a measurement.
{"formula": "C4H14N2O16Se6Zn2", "space_group": "P-1", "property": "effective masses", "method": {"name": "r²SCAN+rVV10 without spin–orbit coupling or phonons, as the bare bands' conductivity masses, averaged over each edge's carriers at 300 K", "program": "The DFT code and BoltzTraP2 26.3.1", "known_error": "We have no test on bands as narrow as its holes', whose masses depend strongly on the functional, and whose real carriers often hop as small polarons, while in our tests the electrons' masses of 12 semiconductors were 8% off HSE06's."}, "notes": ["A carrier's mass is the harmonic mean over directions.", "The distance to the next band is the least at one k-point, among the states within 0.1 eV of the edge.", "Values are capped at 50 mₑ. A heavier mass is only rough, and the interpolation's noise can make it far too light.", "Coordinates of k are in the reciprocal axes of the conventional cell.", "The remaining notes are on the crystal's structure and ground state.", "The gap in r²SCAN+rVV10 is typically 20 to 30% too narrow, by our tests."], "values": {"electron_mass_mₑ": 2.2, "electron_masses_by_direction_mₑ": {"at 9° from b": 0.86, "at 15° from the normal to the bc plane": 5.4, "at 5° from the normal to the ab plane": 27}, "electron_density_of_states_mass_mₑ": 4.9, "effective_density_of_conduction_states_at_300_K_per_cm3": 2.7e+20, "conduction_bottom_at": "zone-boundary point k = (0.5, −0.5, 0)", "distance_to_the_next_conduction_band_eV": 0.35, "hole_mass_mₑ": 6.9, "hole_masses_by_direction_mₑ": {"at 6° from b": 3.2, "at 18° from the normal to the bc plane": 8.8, "normal to the ab plane": "over 50"}, "hole_density_of_states_mass_mₑ": 8.0, "effective_density_of_valence_states_at_300_K_per_cm3": 5.7e+20, "valence_top_at": "zone-boundary point k = (0.5, −0.5, 0)", "distance_to_the_next_valence_band_eV": 0.01}, "structure": {"cell": {"a": 7.435, "b": 8.508, "c": 9.296, "alpha": 115.55, "beta": 93.74, "gamma": 114.66}, "sites": [["N", "2i", 0.1323, 0.1492, 0.1677], ["H", "2i", 0.0341, 0.8533, 0.1064], ["H", "2i", 0.0754, 0.739, 0.8191], ["H", "2i", 0.1751, 0.1972, 0.2938], ["H", "2i", 0.1841, 0.9871, 0.8557], ["H", "2i", 0.2428, 0.262, 0.1521], ["H", "2i", 0.0488, 0.5828, 0.1563], ["H", "2i", 0.2983, 0.994, 0.1177], ["Zn", "2i", 0.2907, 0.3889, 0.6927], ["C", "2i", 0.0785, 0.8817, 0.8884], ["C", "2i", 0.1396, 0.9595, 0.0741], ["Se", "2i", 0.1853, 0.921, 0.5041], ["Se", "2i", 0.3535, 0.6103, 0.0859], ["Se", "2i", 0.3632, 0.6564, 0.5373], ["O", "2i", 0.0209, 0.2797, 0.5153], ["O", "2i", 0.1702, 0.4484, 0.898], ["O", "2i", 0.1888, 0.6147, 0.2154], ["O", "2i", 0.1957, 0.1114, 0.6752], ["O", "2i", 0.3877, 0.6695, 0.7226], ["O", "2i", 0.3902, 0.9043, 0.6092], ["O", "2i", 0.3975, 0.2873, 0.4824], ["O", "2i", 0.4218, 0.4642, 0.1271]], "relaxed_in": "r²SCAN+rVV10", "starting_structure": "a measured one from the Crystallography Open Database"}, "ground_state": {"method": "r²SCAN+rVV10", "program": "dft", "energy_above_hull_meV_per_atom": 312, "magnetic_order": "none"}, "notes_on_the_results": {"notes": ["Holes, whose edge lies at the zone-boundary point k = (0.5, −0.5, 0): 3.20 mₑ at 6° from b, 8.84 at 18° from the normal to the bc plane and 160 normal to the ab plane, with a harmonic mean of 6.94. Their density-of-states mass, with all bands and valleys, is 8.00 mₑ. At the edge's own wavevector, the next band lies 0.09 eV lower. Among the states within 0.1 eV of the edge, that vertical distance falls to about 0.01 eV."]}, "run_times": {"this_property": ["r²SCAN+rVV10 single point with band energies, 6 runs (44 atoms, 3×3×3 k-mesh): from 9 s (bands at 1 k-point) to 53 s (bands at 320 k-points) on 16 vCPUs (AMD EPYC), summing to 3.6 min.", "BoltzTraP2, band interpolation and Boltzmann transport (44 atoms, 8 bands, 589 irreducible k-points): 6 s on 4 vCPUs (AMD EPYC).", "Together these used 59 vCPU-minutes."]}}